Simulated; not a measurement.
{"formula": "ZnN2H4Te", "space_group": "P2_1", "property": "piezoelectric response", "method": {"name": "r²SCAN+rVV10, from the Berry phases and stresses of strained cells, the Born charges and the vibrations at Γ, at 0 K, with the response to a field in r²SCAN", "program": "dft", "known_error": "In our tests of r²SCAN on three crystals like wurtzite, d₃₃ was 2 to 20% from the measured one, and a soft crystal's coefficients, or those whose electrons' and atoms' parts largely cancel, can be much further off."}, "notes": ["The coefficients are the independent ones of one domain, in Voigt's notation, with x along a and y in the plane of a and b. e is for a held strain, and d for a free crystal. Both change sign in the inverted crystal.", "The values leave out spin–orbit coupling.", "The remaining notes are on the crystal's structure and ground state.", "The gap in r²SCAN+rVV10 is typically 20 to 30% too narrow, by our tests."], "structure": {"cell": {"a": 4.188, "b": 6.849, "c": 7.224, "beta": 99.5}, "sites": [["Zn", "2a", 0.2317, 0, 0.4484], ["N", "2a", 0.165, 0.8788, 0.1809], ["N", "2a", 0.3928, 0.9531, 0.0681], ["H", "2a", 0.0718, 0.3983, 0.8819], ["H", "2a", 0.203, 0.7319, 0.1967], ["H", "2a", 0.2943, 0.9363, 0.9297], ["H", "2a", 0.4053, 0.1002, 0.0921], ["Te", "2a", 0.2148, 0.3742, 0.3699]], "relaxed_in": "r²SCAN+rVV10", "starting_structure": "a measured one from the Crystallography Open Database"}, "values": {"largest_longitudinal_e_C_per_m2": null, "largest_longitudinal_d_pC_per_N": null, "largest_shear_d_pC_per_N": null, "size_of_hydrostatic_d_pC_per_N": null, "largest_longitudinal_g_mV_m_per_N": null, "largest_thickness_coupling_k2_percent": null, "largest_shear_thickness_coupling_k2_percent": null, "largest_clamped_film_e31f_C_per_m2": null, "largest_harvesting_figure_GPa": null, "e_C_per_m2": null, "d_pC_per_N": null}, "ground_state": {"method": "r²SCAN+rVV10", "program": "dft", "energy_above_hull_meV_per_atom": 134, "magnetic_order": "none"}, "notes_on_the_results": {"notes": ["No reliable coefficients were found. With the atoms free, the lowest eigenvalue of the elastic constants, which counts a shear's constant twice, is −3.2 GPa. That rests on the vibration at 83 cm⁻¹, a small error in which would change it greatly, so the calculation can't tell whether the crystal is mechanically stable. The lowest eigenvalue belongs to a strain in the proportions ε₄ = 1, ε₆ = −0.1, with x along a and y in the plane of a and b. What the strained cells gave in r²SCAN+rVV10 follows. Those numbers are for a cell that is held in this shape, and don't count as results. Elastic constants, with the atoms free and no field: C₁₁ = 61.0, C₁₂ = 8.3, C₁₃ = 17.9, C₂₂ = 52.1, C₂₃ = 7.3, C₃₃ = 33.7, C₄₄ = −1.5, C₅₅ = 11.9, C₆₆ = 11.6, C₁₅ = −1.4, C₂₅ = −0.8, C₃₅ = −1.5 and C₄₆ = 1.1 GPa. Piezoelectric stress coefficients, with x along a and y in the plane of a and b: e₁₄ = 0.03, e₁₆ = −0.04, e₂₁ = −0.02, e₂₂ = 0.28, e₂₃ = −0.04, e₂₅ = −0.03, e₃₄ = −0.09 and e₃₆ = 0.03 C/m²."]}, "run_times": {"this_property": ["r²SCAN+rVV10 finite-difference Γ-point phonons with their ground state (16 atoms, 72 k-points): 2.1 min on 16 vCPUs (AMD EPYC).", "r²SCAN DFPT permittivity and Born charges with their ground state (16 atoms, 72 k-points, further k-points of its own for the field's response): 41 s on 16 vCPUs (Intel Xeon).", "r²SCAN+rVV10 single point with Berry-phase polarisation, 5 runs (16 atoms, 96 k-points): 12 to 34 s each on 4 vCPUs, summing to 2.1 min.", "r²SCAN+rVV10 single point with Berry-phase polarisation, 4 runs (16 atoms, 96 k-points): 5 to 8 s each on 16 vCPUs (AMD EPYC), summing to 28 s.", "Together these used 61 vCPU-minutes."]}}